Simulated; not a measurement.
{"formula": "PtP2S6", "space_group": "C2", "property": "point defect", "of": {"defect": "S vacancy", "site": ["S", "4c", 0.2378, 0.8411, 0.2447]}, "method": {"name": "r²SCAN+rVV10 supercell at one k-point, searched from several starting structures in PBEsol, corrected for its size, and set against HSE06's band edges", "program": "VASP 6.6.1, with our DFT code for the band edges and the permittivity, and pydefect 0.10.1 for the correction", "known_error": "Seven anion vacancies' levels were 0.6 eV from measured ones on average; formation energies were 0.5 eV off for Schottky and Frenkel pairs, nearly all in halides, and a like calculation of neutral oxygen vacancies was 0.8 eV off."}, "notes": ["Charges from +4 to −2 were calculated, in a supercell of 54 atoms whose images lie 10.0 Å apart. There, at one mean-value k-point, away from Γ, VASP relaxed 22 defect structures with PBEsol, and then, with r²SCAN+rVV10, the best at each charge that the defect held. A relaxation stops, often at its first step in the second functional, once it is predicted to gain under 4 meV more in the first or 8 meV in the second, and that gain is counted. One that runs out of steps may have up to 50 meV left. The size correction (after Kumagai and Oba) uses a static permittivity of 5.3 to 11.5 by axis. Of three sites it is on the one that is lowest at a charge of +2, by 0.04 and 0.05 eV in PBEsol. Its other charges were started only there, and on another site its levels may differ.", "This method has missed carriers that trap themselves on low-spin Co in its oxides, so it may miss one on Pt here, and a level near a band edge may in truth be deeper.", "The remaining notes are on the crystal's structure and ground state.", "The gap in r²SCAN+rVV10 is typically 20 to 30% too narrow, by our tests."], "caution": "Some of these results are doubtful; see the notes after them.", "values": {"host_band_gap_eV": 1.91, "stable_charges": [1, 0, -1], "further_charges_may_be_stable": true, "transition_levels": [{"charges": "+1/0", "above_valence_band_eV": null, "below_conduction_band_eV": null}, {"charges": "0/-1", "above_valence_band_eV": 1.2, "below_conduction_band_eV": 0.71}], "formation_energy_with_fermi_level_at_valence_band_top_eV": {"+2": 1.65, "+1": null, "0": 1.41, "-1": 2.61, "-2": 4.84}, "formation_energy_with_fermi_level_in_mid_gap_eV": 1.41, "growth_for_these_energies": {"favours_the_defect": "most", "chemical_potentials_from_elements_at_0_K_eV": {"S": -0.06}, "in_equilibrium_with": ["the phases into which the crystal would decompose, in its place", "solid PtP₂ from the Materials Project", "solid P₄S₁₀ from the Materials Project", "solid PtS₂ from the Materials Project"]}, "unpaired_electrons": {"+1": 1, "0": 0, "-1": 1}, "capture_of_a_carrier": {"charge_before": -1, "captures": "hole", "zero_phonon_line_eV": 1.2, "relaxation_energy_eV": 0.19, "mean_phonon_energy_meV": 32, "huang_rhys_factor": 5.8, "classical_barrier_to_nonradiative_capture_eV": 1.38, "emission_peak_if_radiative_eV": 1.01, "emission_width_at_300_K_eV": 0.24}}, "structure": {"cell": {"a": 5.784, "b": 10.016, "c": 6.705, "beta": 106.22}, "sites": [["Pt", "2a", 0, 0, 0], ["P", "4c", 0.0548, 0.6667, 0.1679], ["S", "4c", 0.2378, 0.8411, 0.2447], ["S", "4c", 0.2372, 0.1596, 0.2427], ["S", "4c", 0.2398, -0.0002, 0.7568]], "relaxed_in": "r²SCAN+rVV10", "starting_structure": "a calculated one from the Alexandria database"}, "ground_state": {"method": "r²SCAN+rVV10", "program": "our DFT code", "energy_above_hull_meV_per_atom": 8, "magnetic_order": "none"}, "notes_on_the_results": {"notes": ["Aligned by the mean electrostatic potential, HSE06's valence-band top lies 0.40 eV below r²SCAN+rVV10's, and its conduction-band bottom 0.24 eV above r²SCAN+rVV10's, whose gap is 1.27 eV with the supercell's settings. These values leave out spin–orbit coupling, which narrows the ground state's gap by 0.06 eV. Unless it is said below, a deep level stays put while those edges move, so its depth changes by that edge's shift.", "It isn't clear whether one of its orbitals shifts with a band edge from r²SCAN to HSE06, which leaves its donor level (between 1.49 and 1.90 eV below the conduction-band bottom) unsettled.", "At a charge of +1, with one unpaired electron and 38% of the atoms' spin on one S, its nearest P (at first 2.03 Å away) moves about 0.2 Å inwards, and its nearest Pt (at first 2.42 Å away) moves about 0.25 Å outwards. At a charge of 0, its nearest P (at first 2.03 Å away) moves about 0.2 Å inwards, and its nearest Pt (at first 2.42 Å away) moves about 0.2 Å outwards. At a charge of −1, with one unpaired electron and 71% of the atoms' spin on one Pt and one S, its nearest P (at first 2.03 Å away) moves about 0.2 Å inwards, and its nearest Pt (at first 2.42 Å away) moves about 0.15 Å outwards.", "These energies put the crystal 8 meV per atom above its competing phases of other formulas, which is within the functional's error, so it is taken as level with them, which narrows the chemical potentials' range or fixes them.", "At a charge of −1 the defect can capture a hole from the valence-band top, which frees 1.20 eV. The atoms then move, by 1.9 amu^½ Å in mass-weighted distance, and give 0.19 eV to phonons, so the emission peaks at 1.01 eV. Of that relaxation, 0.02 eV is the correction for the cell's size, mostly for the ions' polarisation beyond it. The motion and its forces are only those within the cell. By the forces that set off that motion, the phonons' mean energy is 32 meV, and so the Huang–Rhys factor is 5.8. That makes the band 0.18 eV wide at half its height in the cold, and 0.24 eV at 300 K. The two states' parabolas cross 1.4 eV up, which is the classical barrier to capture without light. Any error in HSE06's gap passes into these energies. Stiff modes rule the phonons' mean energy, so the Huang–Rhys factor is a lower bound. In our tests in GaN, this method's emission peaks were 0.15 to 0.9 eV too low.", "A separate search, for the crystal's doping limits, found this defect lower, with a formation energy at the valence-band top of 8.06 eV at a charge of −4, though perhaps on another site. So a stable charge or a level may be missing or wrong here.", "These numbers aren't settled, and are only for information. With the Fermi level at the valence-band top, the formation energy came out at 0.99 eV at a charge of +1. Counted from the valence-band top, the runs put the level (+1/0) at 0.42 eV.", "At a charge of +2 and −2, where it isn't stable, the last carriers may be the band's own, which only so small a cell holds near the defect."]}, "run_times": {"this_property": ["Our DFT code, r²SCAN single point, 2 runs (9 atoms): 7 s (48 k-points) and 19 s (192 k-points) on 4 vCPUs (AMD EPYC).", "Our DFT code, r²SCAN single point with band energies, 3 runs (9 atoms, 48 k-points): from 9 s (bands at 10 k-points) to 23 s (bands at 120 k-points) on 4 vCPUs (AMD EPYC), summing to 44 s.", "Our DFT code, HSE06 single point with band energies (9 atoms, 100 k-points, bands at 8 k-points): 1.9 min on 16 vCPUs (Intel Xeon).", "Our DFT code, r²SCAN single point with band energies (9 atoms, 100 k-points, bands at 4 k-points): 11 s on 4 vCPUs (Intel Xeon).", "Our DFT code, r²SCAN DFPT Γ-point phonons, permittivity and Born charges with their ground state (9 atoms, 108 k-points, further k-points of its own for the field's response): 54 s on 16 vCPUs (Intel Xeon).", "pydefect, finite-size charge corrections, 23 runs: 1 to 3 s each on 4 vCPUs (AMD EPYC), summing to 49 s.", "Its runs, timed or not, include those on the perfect crystal, and any on an element, but not those behind its hull of competing phases."]}}